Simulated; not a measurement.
{"material": "an amorphous solid of 33.9% Na₂O, 66.1% SiO₂ by moles", "nominal_atomic_percent": {"Na": 22.6, "O": 55.37, "Si": 22.03}, "how_its_cells_were_made": "The learned potential PET-MAD-S 1.6 cooled 6 melts of about 98 atoms (starting temperature 3600 to 4000 K) at 79 to 87 K/ps, with its pressure corrected to DFT's, to 45% of their starting temperature, and then to 300 K in a few ps. VASP, in r²SCAN+rVV10 without spin, then relaxed each glass's atoms and volume at 0 K. Springs kept the hot anions from pairing. So fast a quench leaves more disorder than a real glass has, and the composition may really crystallise or unmix.", "cells": 6, "density": {"method": "The volume that VASP's r²SCAN+rVV10 gave after the learned potential's quench.", "known_error": "It was 4% from the measured density (root mean square) in 45 oxide glasses and dense films.", "g_per_cm3": 2.41}, "thermal_conductivity": {"method": "Calculated by the harmonic theory of Allen and Feldman, in r²SCAN+rVV10 without spin, by our plane-wave PAW DFT code. That relaxed each cell's atoms again at its volume, to 0.003 eV/Å, and found its force constants by perturbation theory, at 500 eV and Γ. They were interpolated to 4×4×4 wavevectors, with the long-ranged forces of the Born charges. A mode's diffusivity sums its couplings to the others by the heat flux, and we gave that sum's delta function a Gaussian's standard deviation of 1.1 to 1.2 meV, which is four spacings of the lower half of the modes. The modes have Bose–Einstein statistics, and the structure is frozen at every temperature. Anharmonicity, the long free paths of sound waves, any electrons' heat and a film's interfaces are left out.", "known_error": "It usually reads low, and it failed its check on films. For about 55 bulk oxide glasses at room temperature, it gave a median 0.8 of the measured value, and 0.65 to 1.1 for eight in ten. About a quarter of those were measured as diffusivities, which we multiplied by our own heat capacities. For 19 oxide and nitride films the median was 0.8 too, but that range was 0.5 to 1.6, and it predicted the changes between one laboratory's films no better than assuming none. In–Zn and In–Ga–Zn oxides read 0.45 to 0.75, and no oxide of Hf or Zr could be checked. Other temperatures are nearly unchecked, and the cold values can be much lower still, as Si₃N₄'s was at 100 K.", "numerical_tests": "In tests on three to fourteen oxide cells each, other k-points, a higher cutoff or HSE06 moved the value at 300 K by under 2%. Twice the atoms moved Al₂O₃'s by 2%, and SiO₂'s by −1 ± 8%. VASP's force constants, with our own sum, agreed within 3% in two cells.", "cautions": ["Some of these results are doubtful; see the notes after them."], "at_300_k_w_per_m_k": 0.725, "its_standard_error_over_the_cells": 0.02, "by_cell_at_300_k_w_per_m_k": {"1": 0.668, "2": 0.705, "3": 0.729, "4": 0.714, "5": 0.774, "6": 0.759}, "thermal_diffusivity_at_300_k_mm2_per_s": 0.355, "by_temperature_w_per_m_k": {"100 K": 0.427, "150 K": 0.553, "200 K": 0.632, "250 K": 0.686, "300 K": 0.725, "400 K": 0.778, "500 K": 0.811, "600 K": 0.833}, "notes_on_the_results": {"cautions": ["In cells 2, 4 and 5, some interpolated modes away from Γ are imaginary, and are left out."]}}, "minimum_thermal_conductivity": {"method": "Cahill and Pohl's formula, for comparison, with the speeds of sound from Voigt's averages of VASP's r²SCAN+rVV10 elastic constants. For those a learned potential proposed how the ions follow a strain.", "known_error": "For about 75 oxides and nitrides, the value at 300 K was a median 1.0 times the measured one, and 0.7 to 1.6 for eight in ten. Such cells' Young's moduli average about a fifth under the measured ones, so the speeds are probably a tenth low.", "longitudinal_and_transverse_speeds_km_per_s": [5.03, 2.82], "at_300_k_w_per_m_k": 0.92, "at_high_temperature_w_per_m_k": 1.0}, "thermodynamics": {"method": "Our harmonic sums over the same r²SCAN+rVV10 modes of our DFT code, at constant volume.", "known_error": "They weren't checked against measurements. They leave out anharmonicity, expansion, the glass transition and the configurational entropy.", "heat_capacity_j_per_g_k": {"100 K": 0.377, "150 K": 0.545, "200 K": 0.67, "250 K": 0.768, "300 K": 0.845, "400 K": 0.958, "500 K": 1.03, "600 K": 1.08}, "vibrational_entropy_at_300_k_j_per_k_and_mole_of_atoms": 18.9, "zero_point_energy_mev_per_atom": 83.8}, "vibrations": {"method": "Our sums over the same harmonic r²SCAN+rVV10 modes and Allen–Feldman diffusivities of our DFT code, with the cells pooled. A participation ratio is 1 where all atoms share a mode's energy equally.", "known_error": "They weren't checked against measurements. In four cells of various glasses, VASP's wavenumbers agreed within about 5 cm⁻¹ (root mean square). So small a cell describes the lowest band poorly, and overstates a localised mode's participation ratio.", "columns": ["per cent of the modes", "their mean diffusivity in mm²/s", "per cent of the conductivity at 300 K", "their mean participation ratio at Γ", "per cent of the infrared intensity at Γ, by the Born charges of every cell"], "by_wavenumber_per_cm": {"0 to 100": [9.2, 0.654, 24.4, 0.33, 1.0], "100 to 200": [18.8, 0.455, 33.6, 0.34, 3.4], "200 to 300": [16.2, 0.343, 20.4, 0.37, 4.6], "300 to 400": [11.8, 0.229, 8.8, 0.39, 4.9], "400 to 500": [11.1, 0.23, 7.2, 0.4, 9.7], "500 to 600": [4.4, 0.138, 1.5, 0.32, 2.6], "600 to 700": [4.1, 0.114, 0.9, 0.23, 3.2], "700 to 800": [4.9, 0.129, 1.0, 0.2, 5.3], "800 to 900": [2.3, 0.05, 0.1, 0.09, 6.3], "900 to 1000": [5.8, 0.138, 0.7, 0.14, 25.4], "1000 to 1100": [7.7, 0.172, 0.9, 0.17, 24.4], "1100 to 1200": [3.5, 0.233, 0.4, 0.13, 8.6], "1200 to 1300": [0.2, 0.042, 0.0, 0.02, 0.5]}}, "dielectric_response": {"method": "Perturbation theory in r²SCAN+rVV10 by our DFT code, on a shifted 2×2×2 mesh, with the ions' part from the harmonic modes at Γ. One soft mode can dominate that part in a cell, so these are medians over every cell.", "known_error": "These weren't themselves checked against measurements. In 356 oxide cells both constants were a median 2% above those of a method in VASP, whose static constant erred by about 25% against measured oxides. That one was 1.6 to 1.8 times too high for five of nine films with much La or Zr, and only 0.4 to 0.6 of the four highest measured constants, those of Nb₂O₅, SrTa₂O₆, LaLuO₃ and a bismuth borate.", "electronic_dielectric_constant": 2.24, "static_dielectric_constant": 6.7, "mean_born_charges_e": {"Na": 1.06, "O": -1.59, "Si": 2.9}}, "run_times": ["r²SCAN+rVV10 relaxation, perturbation theory with a field and Allen–Feldman sums in our DFT code, 6 runs (96 to 99 atoms): 401 to 573 s each on 16 vCPUs (AMD EPYC)."]}